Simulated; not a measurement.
{"formula": "ScAsO3", "space_group": "R3m", "property": "phonon spectrum", "method": {"name": "harmonic phonons by finite displacements in r²SCAN", "program": "Our DFT code for the forces and phonopy 4.13 for the dynamical matrices, with our own scripts for the force constants, their interpolation and the sums", "known_error": "In our tests of r²SCAN on insulators without moments, the highest optical frequency at Γ, without any longitudinal shift, was typically 1.3% from the measured one (91 crystals) and the entropy at 298 K 1.2% (62), with nine in ten within about 6 and 4%, but one soft polar mode was 30% too low. Those tests had phonopy's usual interpolation, and not this one, which hasn't been tested against measurement. It's least sure for the softest sound waves, which it can make too stiff or too soft, and so for the displacements, above all in layers, chains or molecules."}, "notes": ["The force constants are from frozen waves at 13 distinct wavevectors, on a superlattice that is at least 16 Å across.", "The LO–TO splitting is from Born charges and ε∞ found by perturbation theory in our DFT code with r²SCAN.", "The optical frequencies at Γ are without the shift of the longitudinal modes.", "The sums over the modes are given whether or not the crystal survives to each temperature, and leave out anharmonicity and thermal expansion.", "An instability between the calculated wavevectors could be missed, as could a weak one to a uniform strain.", "The Debye temperature is that of a Debye spectrum with the same mean frequency, and can lie far from the usual one, which rests on the sound waves.", "Wavevectors q are in the reciprocal axes of the conventional cell.", "The remaining notes are on the crystal's structure and ground state.", "The gap in r²SCAN is typically 20 to 30% too narrow, by our tests."], "structure": {"cell": {"a": 5.748, "c": 7.619}, "sites": [["Sc", "3a", 0, 0, 0], ["As", "3a", 0, 0, 0.3626], ["O", "9b", 0.1857, 0.8143, 0.8915]], "relaxed_in": "r²SCAN", "starting_structure": "a calculated one, made by putting other elements into a structure from the Materials Project or the Crystallography Open Database and relaxing it with the learned potential PET-OMat"}, "values": {"has_imaginary_modes": false, "highest_frequency_cm-1": 790, "optical_frequencies_at_gamma_cm-1": [181, 220, 220, 297, 314, 314, 452, 452, 496, 566, 566, 750], "highest_longitudinal_frequency_at_gamma_cm-1": 765, "frequencies_at_zone_boundary_cm-1": {"q = (0, 1/2, 1)": [69, 135, 140, 168, 230, 242, 305, 322, 338, 447, 485, 558, 576, 665, 768], "q = (1/2, 0, 1/2)": [72, 87, 145, 175, 242, 248, 292, 311, 320, 440, 499, 522, 561, 702, 758], "q = (0, 0, 3/2)": [84, 84, 104, 185, 230, 230, 341, 341, 348, 463, 463, 570, 570, 607, 790]}, "dispersion_cm-1": {"(ζ, 0, 0)": {"ζ = 0": [0, 0, 0, 181, 221, 221, 297, 314, 379, 452, 454, 496, 566, 750, 765], "ζ = 3/8*": [63, 70, 135, 179, 237, 238, 289, 310, 360, 449, 457, 528, 565, 709, 777], "ζ = 3/4": [83, 106, 141, 145, 241, 248, 314, 328, 334, 445, 468, 567, 569, 640, 782], "ζ = 9/8*": [79, 89, 134, 160, 233, 240, 323, 331, 334, 448, 467, 568, 571, 624, 783], "ζ = 3/2": [69, 135, 140, 168, 230, 242, 305, 322, 338, 447, 485, 558, 576, 665, 768]}, "(ζ, ζ, 0)": {"ζ = 0": [0, 0, 0, 181, 221, 221, 297, 314, 379, 452, 454, 496, 566, 750, 765], "ζ = 1/6*": [53, 62, 113, 181, 228, 234, 292, 312, 363, 452, 454, 516, 565, 724, 773], "ζ = 1/4": [77, 89, 136, 173, 233, 253, 288, 316, 350, 451, 459, 532, 566, 706, 774], "ζ = 1/3*": [95, 108, 133, 167, 234, 258, 294, 324, 335, 450, 468, 547, 568, 687, 773], "ζ = 1/2": [69, 135, 140, 168, 230, 242, 305, 322, 338, 447, 485, 558, 576, 665, 768]}, "(0, 0, ζ)": {"ζ = 0": [0, 0, 0, 181, 221, 221, 314, 314, 326, 452, 452, 566, 566, 648, 750], "ζ = 3/8*": [30, 30, 79, 173, 227, 227, 317, 317, 323, 452, 452, 568, 568, 639, 760], "ζ = 3/4": [67, 67, 141, 149, 235, 235, 322, 322, 324, 454, 454, 570, 570, 628, 776], "ζ = 9/8*": [82, 82, 119, 174, 233, 233, 334, 334, 339, 459, 459, 570, 570, 614, 787], "ζ = 3/2": [84, 84, 104, 185, 230, 230, 341, 341, 348, 463, 463, 570, 570, 607, 790]}}, "density_of_states": {"bin_width_cm-1": 40, "percent_of_modes": [0, 4, 9, 8, 5, 8, 6, 10, 10, 0, 0, 12, 2, 5, 8, 1, 3, 3, 1, 6]}, "mean_frequency_cm-1": 360, "mean_frequency_by_element_cm-1": {"Sc": 286, "As": 228, "O": 428}, "debye_temperature_of_the_mean_frequency_K": 690, "widest_gap_cm-1": 61, "branch_groups": [{"branches": 4, "range_cm-1": [0, 185], "kinetic_energy_percent": {"As": 47, "O": 41, "Sc": 13}}, {"branches": 2, "range_cm-1": [221, 259], "kinetic_energy_percent": {"Sc": 54, "O": 32, "As": 14}}, {"branches": 3, "range_cm-1": [288, 379], "kinetic_energy_percent": {"O": 62, "Sc": 30}}, {"branches": 4, "range_cm-1": [440, 576], "kinetic_energy_percent": {"O": 77, "As": 12, "Sc": 11}}, {"branches": 2, "range_cm-1": [607, 790], "kinetic_energy_percent": {"O": 90}}], "zero_point_energy_meV_per_atom": 66.9, "vibrational_free_energy_meV_per_atom": {"50 K": 67, "100 K": 65, "200 K": 56, "298 K": 39, "600 K": -49, "1000 K": -220}, "vibrational_entropy_J_per_K_mol_atoms": {"50 K": 1.5, "100 K": 5.2, "200 K": 13.0, "298 K": 19.9, "600 K": 34.8, "1000 K": 46.9}, "isochoric_heat_capacity_J_per_K_mol_atoms": {"50 K": 3.1, "100 K": 7.9, "200 K": 15.1, "298 K": 19.0, "600 K": 23.1, "1000 K": 24.2}, "isochoric_specific_heat_at_298_K_J_per_g_K": 0.565, "mean_on_site_force_constant_N_per_m": {"Sc": 262, "As": 378, "O": 213}, "rms_displacement_along_one_axis_at_298_K_Å": {"Sc": 0.085, "As": 0.095, "O": 0.105}, "rms_displacement_along_one_axis_at_0_K_Å": {"Sc": 0.042, "As": 0.041, "O": 0.06}, "rms_displacement_by_axis_at_298_K_Å": {"Sc": {"c": 0.08, "perpendicular to c": 0.088}, "As": {"c": 0.079, "perpendicular to c": 0.102}, "O": {"c": 0.098, "perpendicular to c": 0.108}}}, "ground_state": {"method": "r²SCAN", "program": "our DFT code", "energy_above_hull_meV_per_atom": 29, "magnetic_order": "none"}, "notes_on_the_results": {"notes": ["For the interpolation, each force constant, apart from the dipoles' part, which is summed by Ewald's method, is shared among its pair's periodic images, with weights that fall as the seventh power of their distance, and the shares are then adjusted to meet Born and Huang's conditions of rotational invariance and zero stress. That leaves the modes at the superlattice's own wavevectors as they were calculated.", "The zone's boundary is listed only where a wave doubles the cell. The softest mode there has 62% of its kinetic energy on As and 29% on O, and moves the atoms mostly perpendicular to c.", "The dispersion's lines are in the reciprocal axes of the conventional cell, and run from Γ up to the wave that doubles the primitive cell. A point with * is interpolated, which is least sure for the lowest branches, and can make a real mode imaginary, or an imaginary one real. At ζ = 0 the longitudinal modes have their shift for that direction.", "The remaining notes are on the crystal's structure and ground state.", "An estimate puts this formula's other structure higher. It rests on a stored DFT result in VASP's r²SCAN, shifted by a fit to the scale of our DFT code's r²SCAN. Only the shift depends on a structure that a learned potential relaxed."]}, "run_times": {"this_property": ["Our DFT code, r²SCAN single point, 111 runs: from 5 s (5 atoms, 128 k-points) to 20 s (20 atoms, 32 k-points) on 4 vCPUs (AMD EPYC), summing to 28 min.", "Our DFT code, r²SCAN DFPT permittivity and Born charges with their ground state (5 atoms, 112 k-points, further k-points of its own for the field's response): 8 s on 4 vCPUs (AMD EPYC).", "phonopy, phonon spectrum and thermal properties from given force constants (5 atoms): 2 s on 4 vCPUs (AMD EPYC).", "phonopy, phonon spectrum and thermal properties from given force constants (5 atoms): 4 s on 1 vCPU (Intel Xeon).", "phonopy, phonon density of states from given force constants (5 atoms): 1 s on 1 vCPU (Intel Xeon).", "phonopy, phonon dispersion from given force constants (5 atoms): 1 s on 1 vCPU (Intel Xeon).", "Together these used 1.9 vCPU-hours."]}}